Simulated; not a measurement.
{"formula": "Na3Cr2TiSe6", "space_group": "C2/m", "property": "relaxed structure and formation energy", "method": {"name": "r²SCAN", "program": "dft", "known_error": "On compounds other than oxides and halides in our tests, it missed measured formation enthalpies by 0.06 eV per atom and volumes by 1.6% on average. Its competing phases and elements may have used any of our builds. Put on one zero, their energies agreed within 0.13 meV per atom in nine of ten, but about one magnetic run in fifty ended in another state."}, "notes": ["A learned potential took the relaxation's first steps, and DFT finished it. No distortion of lower symmetry was looked for, except any that an order of spins or orbitals brings, so the crystal may be unstable against one.", "The hull is built from a list of measured and predicted phases of these elements, in the same method. Most of those were relaxed by a learned potential and then loosely by DFT, which in a few left the potential's cell as it was.", "In our tests the cohesive energies of 22 transition metals missed by 0.4 eV per atom on average, and a compound carries its elements' errors in proportion.", "A label such as Na1 counts that element's sites, in the structure's order.", "Our list of phases has no other structure of this formula, so none was compared.", "r²SCAN can choose the wrong magnetic order, or give one to a crystal that really has none."], "caution": "Some of these results are doubtful; see the notes after them.", "values": {"formation_energy_eV_per_atom": -1.191, "energy_above_hull_meV_per_atom": 12, "cohesive_energy_eV_per_atom": 3.69, "band_gap_eV": 0.17, "gap_is_direct": false, "least_direct_gap_eV": 0.38, "density_g_per_cm3": 4.56, "volume_Å3_per_atom": 21.06, "magnetic_order": "ferromagnetic", "kind_of_order_is_decided_in_this_method": false, "net_moment_μB_per_formula_unit": 7.0, "dimensions_of_bonding": 3, "is_polar": false, "nearest_neighbours_Å": {"Cr–Se": 2.57, "Ti–Se": 2.63, "Na–Se": 2.93}, "neighbours": {"Na1": "6 Se (2 at 2.93 and 4 at 2.96 Å) [NaSe₆ octahedron, angles 79 to 101°]", "Na2": "6 Se (2 at 2.94, 2 at 2.97 and 2 at 2.98 Å) [NaSe₆ octahedron, angles 78 to 102°]", "Cr": "6 Se (2 at 2.57 and 4 at 2.58 Å) [CrSe₆ octahedron, angles 86 to 94°]", "Ti": "6 Se (4 at 2.63 and 2 at 2.64 Å) [TiSe₆ octahedron, angles 85 to 95°]", "Se1": "2 Cr at 2.57 Å, 1 Ti at 2.64 Å and 3 Na (1 at 2.93 and 2 at 2.97 Å)", "Se2": "2 Cr at 2.58 Å, 1 Ti at 2.63 Å and 3 Na (1 at 2.94, 1 at 2.96 and 1 at 2.98 Å)"}, "shortest_distances_of_other_pairs_Å": {"Na–Na": 3.73, "Cr–Ti": 3.75, "Cr–Cr": 3.77}, "lowest_mixture_of_other_formulas": [{"formula": "NaCrSe2", "space_group": "R-3m", "share_of_atoms": 0.667, "formation_energy_eV_per_atom": -1.105, "structure_is_from": "the Materials Project"}, {"formula": "NaTiSe2", "space_group": "R-3m", "share_of_atoms": 0.333, "formation_energy_eV_per_atom": -1.397, "structure_is_by_analogy": true}], "energy_above_that_mixture_meV_per_atom": 12}, "structure": {"cell": {"a": 6.588, "b": 11.272, "c": 7.142, "beta": 107.65}, "sites": [["Na", "2a", 0, 0, 0], ["Na", "4g", 0, 0.3347, 0], ["Cr", "4h", 0, 0.1674, 0.5], ["Ti", "2d", 0, 0.5, 0.5], ["Se", "4i", 0.2273, 0, 0.7058], ["Se", "8j", 0.2399, 0.3307, 0.7069]], "relaxed_in": "r²SCAN", "before_relaxation": {"source": "a calculated one from the Alexandria database", "space_group": "C2/m", "cell": {"a": 6.577, "b": 11.389, "c": 7.217, "beta": 107.68}, "sites": [["Na", "2a", 0, 0, 0], ["Na", "4g", 0, 0.3343, 0], ["Cr", "4h", 0, 0.1668, 0.5], ["Ti", "2d", 0, 0.5, 0.5], ["Se", "4i", 0.2302, 0, 0.7038], ["Se", "8j", 0.2367, 0.3312, 0.7037]]}}, "notes_on_the_results": {"notes": ["Through its 6 Se, each Na shares edges with 6 Na, 4 Cr and 2 Ti, and corners with 4 Cr and 2 Ti. Through its 6 Se, Cr shares edges with 6 Na, 3 Cr and 3 Ti, and corners with 6 Na. Through its 6 Se, Ti shares edges with 6 Na and 6 Cr, and corners with 6 Na.", "The formation energy is relative to bcc Na, antiferromagnetic bcc Cr, ω-Ti (lower in r²SCAN than its usual form) and trigonal Se.", "The magnetic order is undecided, since the lowest states are too close to rank with confidence.", "The gap depends on the order: in r²SCAN and on the same k-points, another state, with opposed spins and no net moment, has a gap that is 0.08 eV wider.", "The band gap is indirect, from the zone-boundary point k = (0, 1, 0) to a point near k = (0.5, 0, −0.5). Both edges of the gap belong to the majority spin. The least direct gap within one spin lies at a point near k = (0, 0.67, 0). Here k is in the reciprocal axes of the conventional cell.", "Calculated moments can open a gap as narrow as this crystal's in one that is really a metal, as r²SCAN's do in TaSe₂, though a real gap may also be wider."]}, "run_times": {"relaxation_and_ground_state": ["The learned potential PET-OMat, first guess at the structure, which DFT may not use (12 atoms): 11 s on 4 vCPUs (AMD EPYC).", "r²SCAN single point, 7 runs (12 atoms): from 7 s (48 k-points, light settings) to 27 s (4×4×4 k-mesh, spin-polarised, light settings) on 4 vCPUs, summing to 2.1 min.", "r²SCAN single point, 22 runs (spin-polarised): from 10 s (24 atoms, 24 k-points, light settings) to 2.6 min (24 atoms, 96 k-points) on 16 vCPUs (Intel Xeon), summing to 11 min.", "r²SCAN relaxation, 2 runs (spin-polarised, 5 steps): 17 s (12 atoms, 84 k-points) and 72 s (24 atoms, 48 k-points) on 16 vCPUs (Intel Xeon).", "r²SCAN single point with band energies, 2 runs (12 atoms, 192 k-points, spin-polarised): 24 s (bands at 150 k-points) and 36 s (bands at 35 k-points) on 16 vCPUs.", "Together these used 3.9 vCPU-hours."]}}